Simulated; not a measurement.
{"formula": "Cu3NiBr8", "space_group": "C2/m", "property": "electric field gradients and quadrupole couplings", "method": {"name": "r²SCAN+U+rVV10 (U = 3 eV on Cu and 2.4 eV on Ni)", "program": "our DFT code", "known_error": "In our tests on 74 crystals, none a known magnet or with a U, 83 quadrupole couplings lay typically 10% from the measured ones, but small ones can be far off, and in four salts with nearly degenerate d orbitals Fe's Mössbauer splittings were mostly 1.6 to 3 times too large."}, "notes": ["The gradients are for atoms at rest. Vzz is the tensor's principal value of largest size. A coupling is the size of eQVzz/h, for the isotope's tabulated quadrupole moment Q (Stone, IAEA, INDC(NDS)-0833, 2021). A site's number counts its element's sites in the structure's order.", "The gradient at Ni is less sure than the known error says. In our repeats of gradients over 0.3 × 10²¹ V/m² that passed our other checks, our DFT code's and VASP's sizes differed by over a quarter at 17 of 48 sites of Ni and 12 of 44 of Ir, against 4% of all others.", "The remaining notes are on the crystal's structure and ground state.", "In our tests on five chlorides and bromides, the gap in r²SCAN with a U was up to 1.5 eV too narrow.", "r²SCAN+U+rVV10 can choose the wrong magnetic order, or give one to a crystal that really has none.", "Where Cu is beyond divalent, the gap and the moments can be false: r²SCAN with a U gave both to LaCuO₃, whose films are paramagnetic metals (Wang et al., arXiv:2504.07369, 2025)."], "caution": "The crystal's structure or ground state is in some doubt; see the notes after the results.", "structure": {"cell": {"a": 13.582, "b": 7.053, "c": 7.185, "beta": 122.08}, "sites": [["Cu", "2a", 0, 0, 0], ["Cu", "4e", 0.25, 0.25, 0], ["Ni", "2b", 0, 0.5, 0], ["Br", "4i", 0.2583, 0, 0.2397], ["Br", "4i", 0.2652, 0, 0.7759], ["Br", "8j", 0.005, 0.2437, 0.2445]], "relaxed_in": "r²SCAN+U+rVV10 (U = 3 eV on Cu and 2.4 eV on Ni)", "starting_structure": "a calculated one from the Alexandria database"}, "values": {"sites": {"Cu1": {"Vzz_1e21_V_per_m2": -10.6, "asymmetry": 0.01, "Vzz_axis": "at 89° to its shortest bond (to Br)", "isotope": "63Cu", "quadrupole_coupling_size_MHz": 56.2, "highest_NQR_line_MHz": 28.1}, "Cu2": {"Vzz_1e21_V_per_m2": -12.3, "asymmetry": 0.12, "Vzz_axis": "at 90° to its shortest bond (to Br)", "isotope": "63Cu", "quadrupole_coupling_size_MHz": 65.6, "highest_NQR_line_MHz": 32.9}, "Ni": {"Vzz_1e21_V_per_m2": 7.54, "asymmetry": 0.06, "isotope": "61Ni", "quadrupole_coupling_size_MHz": 29.5, "highest_NQR_line_MHz": 14.8}, "Br1": {"Vzz_1e21_V_per_m2": -27.1, "asymmetry": 0.21, "isotope": "79Br", "quadrupole_coupling_size_MHz": 202, "highest_NQR_line_MHz": 102}, "Br2": {"Vzz_1e21_V_per_m2": -15.1, "asymmetry": 0.13, "isotope": "79Br", "quadrupole_coupling_size_MHz": 112, "highest_NQR_line_MHz": 56.4}, "Br3": {"Vzz_1e21_V_per_m2": -19.0, "asymmetry": 0.72, "isotope": "79Br", "quadrupole_coupling_size_MHz": 142, "highest_NQR_line_MHz": 76.8}}}, "ground_state": {"method": "r²SCAN+U+rVV10", "program": "our DFT code", "energy_above_hull_meV_per_atom": 15, "magnetic_order": "antiferromagnetic"}, "notes_on_the_results": {"notes": ["By Löwdin's projections, Cu1's d orbitals hold 9.54 electrons, and dxy + dx²−y² − (dxz + dyz)/2 − dz² is −0.42, with z along the axis of Vzz; Cu2's d orbitals hold 9.53 electrons, and dxy + dx²−y² − (dxz + dyz)/2 − dz² is −0.43, with z along the axis of Vzz. These counts move charge from anions to cations, so they compare only between sites with like neighbours, and to about 0.03 electron. A positive imbalance makes Vzz more positive, but uneven p orbitals, which aren't counted, often outweigh it.", "The gradients are those of the magnetic state, whose order, uneven filling of the orbitals or slight distortion can give a site a gradient or an asymmetry that the structure's symmetry forbids. Where it makes a site's atoms differ, the largest is given. Vzz runs from −27.1 to −25.5 at Br1, from −15.1 to −14.0 at Br2 and from −19.0 to −17.8 at Br3. An NQR line leaves out the hyperfine field of that order, which would split it.", "The remaining notes are on the crystal's structure and ground state.", "In its magnetic order, a distortion shifts atoms by up to 0.01 Å, which is averaged out in the structure that is given.", "The electrons with a U may settle in several states, and this is the lowest that a search found in this cell."]}, "run_times": {"this_property": ["Our DFT code, r²SCAN+U+rVV10 single point with electric field gradients (24 atoms, 64 k-points, spin-polarised): 1.9 min on 16 vCPUs (AMD EPYC).", "Our DFT code, r²SCAN+U+rVV10 single point (24 atoms, 64 k-points, spin-polarised): 2.0 min on 16 vCPUs (Intel Xeon).", "Together these used 62 vCPU-minutes."]}}